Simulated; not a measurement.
{"material": "amorphous SiO₂/largely crystalline HfO₂ with an oxide layer of 50% Pb and 50% Ti", "family": "dipole layers between amorphous silica and largely crystalline hafnia", "design": {"dopant": "Ti", "codopant": "Pb", "share": 50}, "added_cations_1e14_per_cm2": {"Pb": 3.63, "Ti": 3.63}, "method": "Learned potentials made this structure. NEP89 quenched the two films, and PET-MAD relaxed them, and then, with every mass set to 25 u, melted the middle of the stack at 5000 K, held it at 3200 K for 4.5 ps, cooled it to 1400 K in 9 ps and then to 100 K, and relaxed it. r²SCAN at 500 eV (PAW, Γ point, dipole correction) then relaxed it for up to 12 steps, towards 0.12 eV/Å. Atoms tagged 0 stayed where the potentials put them, and those tagged 2 moved as one body. The undoped stacks' and crystalline oxides' values were calculated beforehand in the DFT code, with the same PAW files. A threshold shift is the vacuum step of a blank, which is the same stack with a layer of HfO₂, less this stack's.", "check_against_measurements": "This method missed its check: for six elements, differences between mean shifts were 0.32 V off, where 0.25 was allowed and predicting no change gives 0.44. That supports a large change's direction, and not its size. The other quantities are unchecked. No measured shift was compared for Pb. Measured with Ti alone, in other stacks: about +0.25 V for 1 nm of its oxide (Maeng et al., Applied Physics Letters 96, 082905, 2010).", "limits": "There is no silicon channel, gate metal or fixed charge, and the layer was put at the interface by hand. The potentials have no explicit long-range electrostatics. PET-MAD's energies favour large dipoles more than r²SCAN's do, so it probably exaggerates differences between layers. The slab's free faces can set its gap. The melt's height is fixed by an assumed volume for each oxide, which the added thickness mostly repeats.", "note": "This is one small glass. Its step scatters from glass to glass by 0.6 to 1.2 V, depending on the layer, so only the mean of many is a prediction. A state's shares are as the DFT code divides it among the atoms, and another division would give other shares.", "zero_of_the_shifts": "The blank only adds HfO₂ to HfO₂, which should shift nothing, yet its vacuum step lies 0.26 ± 0.05 V from that of the stack with no layer, for an unknown cause. So the zero of these shifts is unsure by about that much, and those from the blank were mostly more negative than the measured ones.", "threshold_shift_of_all_cells_V": {"mean": -0.456, "standard_error": 0.061, "cells": 127, "mean_from_the_stack_with_no_layer": -0.196}, "r2SCAN": {"vacuum_step_hafnia_less_silica_eV": -1.324, "slab_gap_eV": 3.493, "highest_filled_state_shares": {"O": 0.81, "Si": 0.02, "Hf": 0.01, "Pb": 0.15, "Ti": 0.01}, "lowest_empty_state_shares": {"O": 0.22, "Si": 0.02, "Hf": 0.01, "Pb": 0.0, "Ti": 0.75}, "threshold_shift_V": -0.353, "largest_force_left_eV_per_angstrom": 0.055, "dopants": {"Pb": {"effective_coordination_number": 3.64, "oxygen_bond_angstrom": 2.374, "share_of_its_oxygens_on_Si": 0.36, "share_of_its_oxygens_on_Hf": 0.64}, "Ti": {"effective_coordination_number": 4.17, "oxygen_bond_angstrom": 1.853, "share_of_its_oxygens_on_Si": 0.38, "share_of_its_oxygens_on_Hf": 0.62}}, "Si_O_Si_bridges": 43, "oxygens_on_one_Si": 10, "O_O_bonds": 0}, "structure_from_the_learned_potentials": {"cell_angstrom": [10.5, 10.5, 29.0], "elements": "O O O O Si O O Si Si Si O O Si O O O O Si Si O O O O O Si Si O Si O O O O O Si Si Si O Si Si Si Si O O O O O O Si O O O O O O O O O O Si Si Si O O Si O O Si O O O Si O O O Hf O O Hf O O O Hf O O Hf O Hf Hf O O O O Hf Hf Hf O O O Hf Hf O O O O O O O Hf Hf Hf Hf O O Hf Hf O O O O Hf O O Hf Hf O Hf O Hf O O O Hf O O O O O O Hf O O O O O O O Pb Pb O Ti O Ti Pb O Ti O O O O O Ti O O Pb", "tags": "01001011111001110110111010011010100000000111001001101010000100000110111021211212122221222112111221122222221111111222111112112112121212122222121111111111111111111111", "positions_angstrom": [[6.782, 2.084, 7.307], [1.248, 0.045, 11.152], [2.41, 1.189, 8.104], [6.141, 0.869, 5.067], [2.393, 9.446, 10.73], [6.708, 7.78, 6.336], [5.6, 7.54, 11.856], [10.313, 0.703, 11.458], [10.206, 5.24, 9.6], [8.51, 8.968, 12.388], [5.456, 0.917, 12.261], [4.824, 8.987, 5.188], [7.979, 6.825, 6.754], [5.19, 6.226, 14.082], [4.635, 5.834, 9.999], [9.368, 3.87, 10.029], [10.348, 5.186, 7.989], [2.721, 2.184, 9.369], [8.356, 7.449, 9.705], [9.706, 1.882, 7.71], [1.203, 2.548, 9.708], [9.359, 7.791, 13.032], [9.688, 6.648, 10.153], [5.014, 4.557, 7.504], [4.791, 0.618, 10.85], [10.426, 5.354, 6.374], [1.465, 5.712, 5.922], [0.24, 3.299, 10.74], [2.1, 9.108, 9.195], [2.702, 5.34, 8.199], [5.806, 3.53, 14.197], [10.083, 3.88, 5.817], [0.01, 2.269, 11.978], [9.359, 0.531, 8.544], [7.016, 2.098, 5.694], [4.957, 0.007, 5.795], [5.346, 5.989, 5.246], [6.513, 0.741, 8.164], [1.21, 9.049, 7.827], [5.143, 7.518, 5.855], [9.977, 2.309, 6.163], [8.228, 8.694, 10.757], [9.372, 10.371, 12.464], [0.899, 4.83, 10.727], [9.336, 6.486, 5.878], [7.905, 10.429, 8.182], [3.424, 1.485, 10.629], [2.366, 6.455, 7.072], [0.948, 1.643, 5.828], [7.179, 9.18, 13.37], [5.883, 0.899, 9.656], [7.331, 5.355, 6.943], [2.133, 8.318, 11.896], [8.602, 1.874, 5.354], [3.753, 3.404, 9.269], [1.222, 7.476, 7.618], [6.362, 3.542, 5.294], [3.753, 7.246, 6.718], [2.174, 0.802, 6.508], [5.88, 6.22, 10.96], [5.979, 4.816, 6.224], [10.334, 9.829, 8.103], [5.356, 10.391, 7.393], [4.13, 4.898, 8.82], [1.809, 9.721, 6.48], [6.21, 5.0, 11.978], [6.154, 4.974, 13.608], [3.577, 0.885, 5.688], [9.459, 0.869, 10.095], [7.07, 6.498, 9.92], [2.249, 8.638, 13.479], [8.545, 7.534, 8.073], [7.686, 5.512, 22.106], [2.515, 4.072, 20.133], [2.434, 6.631, 22.403], [2.439, 6.87, 20.28], [2.008, 4.778, 16.754], [9.436, 1.379, 22.404], [4.246, 4.431, 18.363], [7.684, 8.038, 21.914], [8.062, 4.602, 18.927], [4.184, 4.047, 23.503], [4.176, 2.791, 21.92], [5.935, 8.004, 23.866], [2.434, 1.382, 22.404], [9.495, 9.331, 19.589], [5.936, 6.63, 22.398], [4.184, 9.296, 23.501], [2.437, 5.197, 23.933], [1.181, 2.056, 18.044], [5.999, 9.42, 19.891], [0.681, 8.037, 21.917], [7.752, 8.351, 19.628], [2.562, 0.443, 18.414], [4.239, 2.99, 19.801], [5.938, 5.195, 23.926], [0.682, 2.788, 21.922], [7.124, 2.023, 18.043], [5.887, 0.392, 18.442], [5.936, 1.38, 22.403], [9.435, 2.752, 23.874], [2.432, 8.004, 23.872], [5.934, 10.444, 23.929], [2.436, 10.446, 23.93], [4.184, 0.265, 22.111], [7.684, 2.788, 21.919], [5.936, 4.092, 20.141], [9.472, 5.817, 18.075], [7.615, 2.874, 19.787], [0.798, 2.869, 19.874], [4.196, 8.272, 19.744], [4.16, 6.877, 18.312], [1.612, 10.138, 16.763], [0.684, 9.293, 23.501], [7.685, 9.292, 23.5], [9.436, 10.442, 23.931], [7.347, 9.675, 17.669], [0.887, 2.165, 15.373], [5.923, 6.914, 20.242], [7.508, 9.806, 15.661], [7.581, 6.993, 18.127], [7.685, 0.263, 22.112], [2.486, 5.484, 18.68], [5.981, 5.532, 18.704], [9.434, 8.001, 23.869], [0.573, 8.17, 19.824], [9.438, 6.804, 20.127], [7.686, 4.046, 23.499], [5.916, 1.541, 20.245], [9.434, 5.195, 23.928], [6.246, 0.752, 15.575], [0.685, 4.044, 23.506], [2.428, 1.526, 20.245], [5.934, 2.755, 23.871], [4.2, 9.66, 18.106], [0.685, 0.261, 22.111], [0.687, 5.51, 22.113], [2.434, 2.755, 23.876], [9.437, 6.629, 22.399], [4.176, 8.04, 21.917], [9.452, 2.044, 20.211], [4.184, 5.514, 22.112], [1.595, 7.467, 14.389], [0.443, 4.551, 18.859], [4.011, 9.666, 10.818], [9.386, 10.471, 15.478], [10.235, 6.089, 13.937], [4.575, 1.605, 14.102], [4.18, 1.663, 18.224], [7.362, 6.451, 15.872], [6.457, 8.033, 15.471], [0.817, 3.446, 16.747], [7.532, 2.98, 15.947], [0.834, 7.046, 18.123], [0.651, 0.363, 15.331], [9.14, 6.691, 16.137], [1.583, 10.063, 13.951], [2.25, 9.36, 19.647], [7.6, 5.474, 14.263], [9.686, 4.189, 16.671], [5.517, 7.991, 13.611], [3.866, 8.755, 13.918], [6.532, 5.09, 16.733], [2.607, 7.927, 16.434]]}, "structure_after_r2SCAN": {"cell_angstrom": [10.5, 10.5, 29.0], "elements": "O O O O Si O O Si Si Si O O Si O O O O Si Si O O O O O Si Si O Si O O O O O Si Si Si O Si Si Si Si O O O O O O Si O O O O O O O O O O Si Si Si O O Si O O Si O O O Si O O O Hf O O Hf O O O Hf O O Hf O Hf Hf O O O O Hf Hf Hf O O O Hf Hf O O O O O O O Hf Hf Hf Hf O O Hf Hf O O O O Hf O O Hf Hf O Hf O Hf O O O Hf O O O O O O Hf O O O O O O O Pb Pb O Ti O Ti Pb O Ti O O O O O Ti O O Pb", "tags": "01001011111001110110111010011010100000000111001001101010000100000110111021211212122221222112111221122222221111111222111112112112121212122222121111111111111111111111", "positions_angstrom": [[6.782, 2.084, 7.307], [1.31, -0.06, 11.134], [2.41, 1.189, 8.104], [6.141, 0.869, 5.067], [2.478, 9.38, 10.667], [6.708, 7.78, 6.336], [5.86, 7.306, 11.834], [10.387, 0.627, 11.437], [10.274, 5.196, 9.604], [8.625, 8.849, 12.336], [5.497, 0.839, 12.272], [4.824, 8.987, 5.188], [7.979, 6.825, 6.754], [5.364, 5.891, 13.986], [4.724, 5.829, 9.956], [9.414, 3.841, 10.045], [10.348, 5.186, 7.989], [2.756, 2.159, 9.375], [8.435, 7.36, 9.69], [9.706, 1.882, 7.71], [1.234, 2.496, 9.726], [9.466, 7.684, 13.019], [9.819, 6.64, 10.125], [5.014, 4.557, 7.504], [4.839, 0.586, 10.854], [10.426, 5.354, 6.374], [1.465, 5.712, 5.922], [0.274, 3.24, 10.754], [2.182, 9.122, 9.123], [2.702, 5.34, 8.199], [5.999, 3.194, 14.08], [10.083, 3.88, 5.817], [0.068, 2.193, 11.983], [9.359, 0.531, 8.544], [7.016, 2.098, 5.694], [4.957, 0.007, 5.795], [5.346, 5.989, 5.246], [6.513, 0.741, 8.164], [1.21, 9.049, 7.827], [5.143, 7.518, 5.855], [9.977, 2.309, 6.163], [8.281, 8.6, 10.729], [9.462, 10.262, 12.428], [0.952, 4.77, 10.743], [9.336, 6.486, 5.878], [7.905, 10.429, 8.182], [3.467, 1.44, 10.617], [2.366, 6.455, 7.072], [0.948, 1.643, 5.828], [7.303, 9.039, 13.32], [5.918, 0.91, 9.661], [7.331, 5.355, 6.943], [2.284, 8.118, 11.698], [8.602, 1.874, 5.354], [3.748, 3.413, 9.295], [1.222, 7.476, 7.618], [6.362, 3.542, 5.294], [3.753, 7.246, 6.718], [2.174, 0.802, 6.508], [6.029, 6.0, 10.9], [5.979, 4.816, 6.224], [10.334, 9.829, 8.103], [5.356, 10.391, 7.393], [4.13, 4.898, 8.82], [1.809, 9.721, 6.48], [6.249, 4.698, 11.834], [6.31, 4.634, 13.472], [3.577, 0.885, 5.688], [9.503, 0.84, 10.099], [7.258, 6.273, 9.906], [2.483, 8.317, 13.291], [8.545, 7.534, 8.073], [8.176, 4.959, 21.786], [2.993, 3.527, 19.815], [2.924, 6.078, 22.082], [2.909, 6.32, 19.963], [2.486, 4.295, 16.442], [9.926, 0.826, 22.083], [4.742, 3.895, 18.067], [8.174, 7.485, 21.593], [8.564, 4.081, 18.668], [4.674, 3.494, 23.182], [4.666, 2.238, 21.599], [6.425, 7.45, 23.545], [2.924, 0.829, 22.084], [9.972, 8.799, 19.335], [6.426, 6.076, 22.077], [4.674, 8.743, 23.18], [2.927, 4.644, 23.612], [1.659, 1.532, 17.72], [6.451, 8.899, 19.558], [1.172, 7.484, 21.596], [8.204, 7.855, 19.311], [3.043, -0.1, 18.113], [4.729, 2.445, 19.49], [6.428, 4.642, 23.606], [1.173, 2.235, 21.601], [7.666, 1.53, 17.719], [6.359, -0.105, 18.04], [6.426, 0.827, 22.082], [9.926, 2.199, 23.554], [2.922, 7.451, 23.552], [6.425, 9.891, 23.609], [2.926, 9.893, 23.61], [4.674, -0.288, 21.79], [8.174, 2.234, 21.598], [6.426, 3.55, 19.848], [9.944, 5.31, 17.787], [8.114, 2.336, 19.481], [1.282, 2.327, 19.55], [4.684, 7.757, 19.423], [4.648, 6.345, 18.014], [2.02, 9.599, 16.52], [1.175, 8.74, 23.181], [8.176, 8.739, 23.179], [9.926, 9.889, 23.61], [7.885, 9.1, 17.468], [1.354, 1.739, 15.098], [6.422, 6.387, 19.934], [7.905, 9.363, 15.483], [8.052, 6.456, 17.821], [8.176, -0.29, 21.792], [2.995, 4.948, 18.385], [6.479, 4.986, 18.432], [9.924, 7.448, 23.548], [1.049, 7.642, 19.521], [9.941, 6.256, 19.805], [8.177, 3.493, 23.178], [6.409, 1.011, 19.9], [9.924, 4.642, 23.608], [6.491, 0.149, 15.746], [1.176, 3.491, 23.185], [2.906, 0.984, 19.93], [6.424, 2.202, 23.55], [4.66, 9.133, 17.788], [1.176, -0.292, 21.791], [1.177, 4.957, 21.792], [2.924, 2.202, 23.555], [9.927, 6.076, 22.079], [4.666, 7.487, 21.596], [9.947, 1.502, 19.898], [4.674, 4.961, 21.791], [1.827, 7.103, 14.129], [0.924, 3.999, 18.508], [4.089, 9.624, 10.784], [9.738, 10.162, 15.349], [10.466, 5.846, 13.52], [4.774, 1.32, 14.23], [4.635, 1.151, 17.902], [7.799, 5.999, 15.66], [6.859, 7.573, 15.299], [1.27, 2.989, 16.479], [8.031, 2.541, 15.653], [1.287, 6.522, 17.809], [1.016, -0.035, 15.209], [9.583, 6.2, 15.824], [1.828, 9.735, 13.752], [2.73, 8.82, 19.349], [7.815, 5.128, 13.976], [10.106, 3.69, 16.36], [5.752, 7.667, 13.59], [4.078, 8.413, 13.792], [7.034, 4.543, 16.465], [2.965, 7.351, 16.145]]}, "run_times": ["melt and quench of 2 cells with the learned potential PET-MAD, 64 runs (164 atoms): 3,334 to 6,077 s each on 4 vCPUs (AMD EPYC).", "r²SCAN relaxation, 127 runs (164 atoms): 115 to 1,108 s each on 16 vCPUs (AMD EPYC, Intel Xeon).", "HSE06 single point, 4 runs (164 atoms): 477 to 693 s each on 16 vCPUs (AMD EPYC)."]}